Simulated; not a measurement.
{"series": "Competing phases: rutile TiO₂ with n times 1 Nd for Ti and 1 interstitial H, in the lowest arrangement found, stress-free", "what_changes": "the share", "about": "These values are gathered from the members' own records, and the series may have further members that aren't given here. A pair of members is compared in the methods that have both. The methods disagree on it if two put it in opposite orders, each by more than any stated margin, and it's otherwise too close to tell if one is within that margin. Signs are counted likewise. A percentage is null where the mean size is within the margin. Agreement between methods doesn't show that they're right.", "quantities": [{"quantity": "the anatase phase's energy over the rutile one's, in meV per formula unit", "methods_and_checks": [{"for": ["n = 0"], "about": "DFT in VASP at 0 K, in small ordered cells, from structures that the learned potential PET-MAD proposed. Each functional has its own relaxations, but for HSE06, which is on the r²SCAN+rVV10 structures. Of the checks against measurements that bear on such cells, r²SCAN+rVV10 passed none and missed 1, as the members' records say. Every method here puts undoped anatase, brookite and α-PbO₂-type TiO₂ below rutile, though all three are measured to lie above it."}, {"for": ["n = 1 in 16 formula units, Ti₁₅NdHO₃₂", "n = 1 in 8 formula units, Ti₇NdHO₁₆"], "about": "DFT in VASP at 0 K, in small ordered cells, from structures that the learned potential PET-MAD proposed. Each functional has its own relaxations, but for HSE06, which is on the r²SCAN+rVV10 structures. Of the checks against measurements that bear on such cells, r²SCAN+rVV10 passed none and missed 1, as the members' records say. A doped cell is one arrangement in one shape of cell, either of which can decide the sign of a change. Every method here puts undoped anatase, brookite and α-PbO₂-type TiO₂ below rutile, though all three are measured to lie above it."}], "members": [{"member": "n = 0", "r²SCAN+rVV10": -4.3, "PBEsol": -62.8, "LDA": -34.6, "HSE06": -91.3}, {"member": "n = 1 in 16 formula units, Ti₁₅NdHO₃₂", "note": "The rutile cell is partly rebuilt, since its framework has 2 bonds that the ideal phase lacks. ", "r²SCAN+rVV10": 5.3, "PBEsol": -52.3, "LDA": -19.9, "HSE06": -89.7}, {"member": "n = 1 in 8 formula units, Ti₇NdHO₁₆", "note": "The rutile cell is partly rebuilt, since its framework has 1 bond that the ideal phase lacks. ", "r²SCAN+rVV10": -26.7, "PBEsol": -62.2, "LDA": -57.4, "HSE06": -81.8}], "agreement": {"margin": 1.5, "all methods": {"on_each_member's_sign": {"agree": 2, "disagree": 1}, "on_each_pair's_order": {"agree": 1, "disagree": 2}}, "PBEsol against r²SCAN+rVV10": {"on_each_member's_sign": {"agree": 2, "disagree": 1}, "on_each_pair's_order": {"agree": 2, "disagree": 0, "too_close_to_tell": 1}, "mean_difference": -50.5, "mean_absolute_difference_as_percent_of_the_mean_size": 417.6, "mean_absolute_difference_in_changes_between_members_as_percent_of_their_mean_size": 71.9}, "LDA against r²SCAN+rVV10": {"on_each_member's_sign": {"agree": 2, "disagree": 1}, "on_each_pair's_order": {"agree": 3, "disagree": 0}, "mean_difference": -28.7, "mean_absolute_difference_as_percent_of_the_mean_size": 237.5, "mean_absolute_difference_in_changes_between_members_as_percent_of_their_mean_size": 17.2}, "HSE06 against r²SCAN+rVV10": {"on_each_member's_sign": {"agree": 2, "disagree": 1}, "on_each_pair's_order": {"agree": 1, "disagree": 2}, "mean_difference": -79.0, "mean_absolute_difference_as_percent_of_the_mean_size": 653.2, "mean_absolute_difference_in_changes_between_members_as_percent_of_their_mean_size": 124.7}}}]}